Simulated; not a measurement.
{"formula": "CaLu2S4", "space_group": "Pnma", "property": "Bader charges", "method": {"name": "r²SCAN, with Bader's analysis of the density", "program": "our DFT code", "known_error": "In our tests on over 100 crystals, our DFT code's and VASP's mean charges of an element differed by 0.01 e in the median, and by about 0.3 e at most, in perchlorates, where our DFT code's match a calculation with all the electrons."}, "notes": ["A Bader charge is not an oxidation state: in a salt it's usually smaller, and in an alloy it also counts how the atoms share the space.", "Our own script averages the atoms' charges, and gives any maximum of the density on a bond between two like atoms of a non-metal or metalloid to those atoms.", "The remaining notes are on the crystal's structure and ground state.", "The gap in r²SCAN is typically 20 to 30% too narrow, by our tests."], "caution": "The crystal's structure or ground state is in some doubt; see the notes after the results.", "structure": {"cell": {"a": 12.756, "b": 3.824, "c": 12.949}, "sites": [["Ca", "4c", 0.1309, 0.25, 0.0841], ["Lu", "4c", 0.3522, 0.25, 0.2983], ["Lu", "4c", 0.3934, 0.25, 0.9179], ["S", "4c", 0.0317, 0.25, 0.8815], ["S", "4c", 0.2414, 0.25, 0.4739], ["S", "4c", 0.2833, 0.25, 0.7393], ["S", "4c", 0.4661, 0.25, 0.1186]], "relaxed_in": "r²SCAN", "starting_structure": "a measured one from the Crystallography Open Database"}, "values": {"mean_charges_e": {"Ca": 1.54, "Lu": 2.0, "S": -1.39}, "mean_basin_volumes_Å3": {"Ca": 13.4, "Lu": 13.8, "S": 29.2}}, "ground_state": {"method": "r²SCAN", "program": "our DFT code", "energy_above_hull_meV_per_atom": 0, "magnetic_order": "none"}, "notes_on_the_results": {"notes": ["The remaining notes are on the crystal's structure and ground state.", "Learned potentials relaxed some other structures of this formula and put them higher, and DFT didn't calculate them, so one may still be lower."]}, "run_times": {"this_property": ["Our DFT code, r²SCAN single point with Bader charges (28 atoms, 56 k-points): 32 s on 16 vCPUs (AMD EPYC)."]}}